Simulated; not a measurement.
{"formula": "Ti3MoNi", "space_group": "Cmcm", "property": "orbital make-up of the electronic states", "method": {"name": "r²SCAN, with Löwdin's projections of the states", "program": "our DFT code", "known_error": "In our tests on 61 crystals, our DFT code and VASP agreed within 0.05 eV on a centre and 1 point on a share nine times in ten, but another choice of orbitals often changes a share by 10 to 60% of itself, and typically moves a centre by 0.1 eV, or by 0.3 for an early metal's d and 0.7 for a metal's p."}, "notes": ["Our DFT code projects the states on free atoms' orbitals, made orthogonal by Löwdin's method, and our own script averages over energy, so counts and shares are approximate.", "A shell's centre is the mean energy of the middle 80% of its filled states, over all its element's atoms, and its marks are the means around their 10% and 90% points. Its count includes its share of the bonds, so a formally empty shell has one too.", "Energies are from the Fermi level, and states are counted down to −12 eV, or −17 for Ti 3d and Mo 4d. A shell may have gaps between its marks, so its centre is a mean and needn't be a level. Weight in a distant band can pull a mark far out, and the centre too.", "Densities of states are of both spins, and are converged to about 5%, except beside narrow peaks and in dips. Those at the Fermi level are averaged over about 0.1 eV, so beside a steep edge they take in its tail.", "The rest of the states lies in shells that aren't named, such as most elements' outer s, or in no orbital, as between the atoms. Most metals' empty p shells aren't projected on, so their neighbours' counts and shares take in part of that weight."], "values": {"filled_shells": {"Ti 3d": {"electrons_per_atom": 2.9, "centre_eV": -1.53, "lower_mark_eV": -3.3, "upper_mark_eV": -0.3}, "Mo 4d": {"electrons_per_atom": 5.7, "centre_eV": -1.78, "lower_mark_eV": -3.5, "upper_mark_eV": -0.7}, "Ni 3d": {"electrons_per_atom": 8.8, "centre_eV": -2.44, "lower_mark_eV": -3.2, "upper_mark_eV": -1.2}}, "states_at_the_fermi_level_per_eV_per_atom": 0.82, "mean_states_per_eV_per_atom_in_ranges_from_the_fermi_level": {"−1.5 to 0 eV": 1.35, "−0.3 to 0 eV": 0.95, "0 to 0.3 eV": 0.75, "0 to 1.5 eV": 0.92}, "shares_at_the_fermi_level_percent": {"Ti 3d": 61, "Ni 3d": 11, "Mo 4d": 10, "the rest": 18}, "states_at_the_fermi_level_per_eV_per_atom_of_its_element": {"Ti 3d": 0.83, "Mo 4d": 0.42, "Ni 3d": 0.44}}, "structure": {"cell": {"a": 4.345, "b": 15.725, "c": 4.352}, "sites": [["Ti", "4c", 0, 0.0568, 0.25], ["Ti", "4c", 0, 0.2497, 0.25], ["Ti", "4c", 0, 0.4421, 0.25], ["Mo", "4c", 0, 0.8474, 0.25], ["Ni", "4c", 0, 0.6511, 0.25]], "relaxed_in": "r²SCAN", "starting_structure": "a calculated one from the Alexandria database"}, "ground_state": {"method": "r²SCAN", "program": "our DFT code", "energy_above_hull_meV_per_atom": 16, "magnetic_order": "none"}, "notes_on_the_results": {"notes": ["Within 1.5 eV of the Fermi level the density of states, per eV and atom and averaged over about 0.1 eV, is highest (1.88) at −1.15 eV. It stays above half of that from −1.63 to −0.18 eV, which reaches beyond those 1.5 eV. Within 1.5 eV of the Fermi level it is lowest (0.41) at +1.00 eV."]}, "run_times": {"this_property": ["Our DFT code, r²SCAN single point with density of states (10 atoms, 648 k-points, 3,840-point k-mesh for the density of states): 41 s on 16 vCPUs (AMD EPYC)."]}}